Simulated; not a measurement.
{"formula": "YbB2", "space_group": "P6/mmm", "property": "magnetic moments under pressure", "method": {"name": "r²SCAN, from cells of slightly less and more volume with the shape and atoms relaxed, at 0 K", "program": "dft", "known_error": "In our tests of r²SCAN on three strongly magnetic metals, the net moment's fall with pressure was within 12% of the measured one in two of them, but three times too small in YFe₂, and in 29 crystals whose d ln m/d ln V was 1 or more, another meta-GGA found no magnetic order in half, and typically differed by a factor of two in the rest."}, "notes": ["The values leave out spin–orbit coupling.", "The remaining notes are on the crystal's structure and ground state.", "r²SCAN binds trivalent Yb too weakly, by about 0.6 eV for each Yb atom beyond its usual error, and divalent YbCl₂ by 0.4, in our tests against measurement. It also puts Yb's filled 4f levels too high, which narrows the gap of a compound of divalent Yb or closes it."], "caution": "Some of these results are doubtful; see the notes after them.", "structure": {"cell": {"a": 3.237, "c": 3.822}, "sites": [["Yb", "1a", 0, 0, 0], ["B", "2d", "1/3", "2/3", 0.5]], "relaxed_in": "r²SCAN", "starting_structure": "a measured one from the Crystallography Open Database"}, "values": {"log_moment_slope_with_log_volume": -0.65, "hydrostatic_bulk_modulus_GPa": 151}, "measured": ["Measured: bulk modulus 182.2 GPa (hexagonal AlB2 type, powder, 300 K, synchrotron XRD in diamond anvil cell)."], "ground_state": {"method": "r²SCAN", "program": "dft", "energy_above_hull_meV_per_atom": 16, "magnetic_order": "antiferromagnetic", "kind_of_order_is_decided_in_this_method": false}, "notes_on_the_results": {"notes": ["With 2% less and more volume (steps of 0.02 in ln V), and the shape and atoms relaxed, in the same magnetic order, the pressure changes by +3.13 and −2.91 GPa, which is a bulk modulus of 151 GPa. Each 1% of volume changes a by 0.32% and c by 0.37%.", "The integral of the spin density's size, which is 0.14 μB per atom, changes by +1.27% when squeezed and by −1.33% when stretched, so d ln m/d ln V is −0.65.", "Its elastic constants didn't settle whether the structure is mechanically stable, and these results are for it with its symmetry kept.", "The remaining notes are on the crystal's structure and ground state.", "The magnetic order is undecided, since the lowest states are too close to rank with confidence. DFT often gives a metal weak moments that the real one lacks, so this one's may not be real.", "Spin–orbit coupling takes the ground state's density of states at the Fermi level from 1.57 to 2.02 per eV per atom. So large a change may come from a sharp peak, and is then unreliable.", "Spin–orbit coupling takes the ground state's largest spin moment from 0.38 to 0.20 μB."]}, "run_times": {"this_property": ["r²SCAN relaxation in a fixed cell, 6 runs (6 atoms, 1,188 k-points, spin-polarised): from 44 s (1 step) to 72 s (3 steps) on 16 vCPUs (AMD EPYC), summing to 5.9 min."]}}